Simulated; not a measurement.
{"formula": "Sr2Sc2Bi2P", "space_group": "I4/mmm", "property": "plasma frequency and Fermi velocity", "method": {"name": "r²SCAN+rVV10", "program": "The DFT code and BoltzTraP2 26.3.1", "known_error": "In our tests on 28 metals, its plasma frequencies missed the measured ones by 13% in the median and were mostly too high, most of all in the magnets Fe and FeSn, at 1.7 and 2.6 times the measured."}, "notes": ["BoltzTraP2 interpolated the bands from 638 irreducible k-points. The sums over the Fermi surface are at 300 K, without spin–orbit coupling. The plasma frequency is Drude's, unscreened. All electrons are taken to have one mean free path λ, which isn't calculated. Correlations that make electrons heavier are left out."], "structure": {"cell": {"a": 4.951, "c": 17.056}, "sites": [["Sr", "4e", 0, 0, 0.1723], ["Sc", "4c", 0, 0.5, 0], ["Bi", "4e", 0, 0, 0.3743], ["P", "2a", 0, 0, 0]], "relaxed_in": "r²SCAN+rVV10", "starting_structure": "a calculated one from the Alexandria database"}, "values": {"plasma_frequency_eV": 2.16, "rms_fermi_velocity_1e5_m_per_s": 2.68, "resistivity_times_mean_free_path_1e-16_ohm_m2": 32.1, "lowest_plasma_frequency_eV": 0.96, "highest_plasma_frequency_eV": 2.56, "resistivity_times_mean_free_path_along_best_axis_1e-16_ohm_m2": 23.4, "resistivity_times_mean_free_path_along_worst_axis_1e-16_ohm_m2": 121}, "ground_state": {"method": "r²SCAN+rVV10", "program": "dft", "energy_above_hull_meV_per_atom": 33, "magnetic_order": "none"}, "notes_on_the_results": {"notes": ["The plasma frequency is 2.56 eV in the ab plane and 0.96 along c, with a root mean square of 2.16. On their own k-mesh, these sums have 0.74 states per eV and atom at the Fermi level.", "The resistivity times λ is 23.4 × 10⁻¹⁶ Ω m² in the ab plane and 121 along c, with a harmonic mean of 32.1."]}, "run_times": {"this_property": ["r²SCAN+rVV10 single point with band energies (7 atoms, 243 k-points, bands at 46 k-points): 13 s on 4 vCPUs (AMD EPYC).", "r²SCAN+rVV10 single point with band energies, 6 runs (7 atoms, 243 k-points): from 5 s (bands at 108 k-points) to 14 s (bands at 638 k-points) on 16 vCPUs (AMD EPYC), summing to 59 s.", "BoltzTraP2, band interpolation and Boltzmann transport, 4 runs (7 atoms, 7 bands): from 2 s (244 irreducible k-points) to 4 s (638 irreducible k-points) on 4 vCPUs (AMD EPYC), summing to 12 s.", "Together these used 17 vCPU-minutes."]}}